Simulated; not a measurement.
{"formula": "LaNi2Ge", "space_group": "Pmma", "property": "electric field gradients and quadrupole couplings", "method": {"name": "r²SCAN", "program": "our DFT code", "known_error": "In our tests on 74 crystals, 83 quadrupole couplings of various elements lay typically 10% from the measured ones, and within 25% four times in five, though small ones can be far off."}, "notes": ["The gradients are for atoms at rest. Vzz is the tensor's principal value of largest size. A coupling is the size of eQVzz/h, for the isotope's tabulated quadrupole moment Q (Stone, IAEA, INDC(NDS)-0833, 2021). A site's number counts its element's sites in the structure's order."], "caution": "Some of these results are doubtful; see the notes after them.", "values": {"sites": {"La": {"Vzz_1e21_V_per_m2": -2.69, "asymmetry": 0.1, "Vzz_axis": "along a", "isotope": "139La", "quadrupole_coupling_size_MHz": 13.4, "highest_NQR_line_MHz": 2.86}, "Ni1": {"Vzz_1e21_V_per_m2": 2.16, "asymmetry": 0.04, "isotope": "61Ni", "quadrupole_coupling_size_MHz": 8.47, "highest_NQR_line_MHz": 4.24}, "Ni2": {"Vzz_1e21_V_per_m2": 2.09, "asymmetry": 0.6, "isotope": "61Ni", "quadrupole_coupling_size_MHz": 8.18, "highest_NQR_line_MHz": 4.33}, "Ge": {"Vzz_1e21_V_per_m2": 3.14, "asymmetry": 0.01, "isotope": "73Ge", "quadrupole_coupling_size_MHz": 14.9, "highest_NQR_line_MHz": 2.48}}}, "structure": {"cell": {"a": 5.235, "b": 3.988, "c": 6.844}, "sites": [["La", "2e", 0.25, 0, 0.3022], ["Ni", "2b", 0, 0.5, 0], ["Ni", "2e", 0.25, 0, 0.8891], ["Ge", "2f", 0.25, 0.5, 0.7026]], "relaxed_in": "r²SCAN", "starting_structure": "a guess, made by putting other elements into a known structure and scaling its cell"}, "ground_state": {"method": "r²SCAN", "program": "our DFT code", "energy_above_hull_meV_per_atom": 18, "magnetic_order": "none"}, "notes_on_the_results": {"notes": ["The gradient at Ni1 and Ni2 is less sure than the known error says. In our repeats of gradients over 0.3 × 10²¹ V/m² that passed our other checks, our DFT code's and VASP's sizes differed by over a quarter at 17 of 48 sites of Ni and 12 of 44 of Ir, against 4% of all others.", "At Ni1, Ni2 and Ge, a coarser mesh of k-points may change the gradient by up to a quarter, or by 0.04 × 10²¹ V/m² where it is small."]}, "run_times": {"this_property": ["Our DFT code, r²SCAN single point with electric field gradients, 2 runs (8 atoms): 31 s (2,772 k-points) and 43 s (1,296 k-points) on 16 vCPUs."]}}